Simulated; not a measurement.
{"formula": "LaRhC2", "space_group": "Amm2", "property": "optical response and colour of a metal", "method": {"name": "r²SCAN", "program": "dft", "known_error": "In our tests on 21 metals, its reflectance near 633 nm missed the measured one by 4 percentage points in the median, but by 19 to 28 in copper, TiN and AuAl₂, and in an earlier test by 38 in VN."}, "notes": ["The spectrum is that of independent particles, without local fields or spin–orbit coupling. The free electrons' damping isn't calculated, but taken as 0.1 eV. The transitions between bands are smeared by 0.1 eV, and their lifetimes, which would smooth peaks and dips, are left out.", "A reflectance is a flat surface's at normal incidence, and the colour is that of its mirror reflection in daylight. They and ε are means over polarisations. The film is free-standing and has that mean ε, and the sunlight is AM1.5G. The sphere is far smaller than the wavelength, and a value for a range is a mean over photon energy.", "r²SCAN misplaces the f levels of La, so the transitions from or to them are unreliable.", "The lowest plasmon is taken as the first energy at which ε₁ rises through zero with an ε₂ under 2, or under 5 if that zero is sharp. The strongest peak of energy loss can lie far higher. Over 8 eV ε₁ often grazes zero, so the plasmon can be many eV wide, and another zero could have counted. Its energy hasn't been tested against measurement."], "structure": {"cell": {"a": 3.827, "b": 4.717, "c": 6.672}, "sites": [["La", "2a", 0, 0, 0], ["Rh", "2b", 0.5, 0, 0.3766], ["C", "4e", 0.5, 0.142, 0.6837]], "relaxed_in": "r²SCAN", "starting_structure": "a calculated one from the Alexandria database"}, "values": {"unscreened_plasma_energy_of_free_electrons_eV": 1.56, "least_unscreened_plasma_energy_over_polarisations_eV": 1.35, "polarisation_of_plasmon_and_onset": "along b", "lowest_plasmon_eV": 13.5, "interband_onset_eV": null, "reflectance_percent": {"450 nm": 40, "550 nm": 46, "633 nm": 47, "650 nm": 47}, "permittivity_at_633_nm": {"ε1": 13, "ε2": 15}, "interband_ε2": {"0.5 eV": 1.7, "0.75 eV": 1.9, "1 eV": 2.7, "1.25 eV": 6.6, "1.5 eV": 13, "2 eV": 15, "3 eV": 12, "5 eV": 6.3}, "colour_CIELAB": {"L*": 73, "a*": -1, "b*": 6, "C*": 6}, "sunlight_absorbed_by_an_opaque_piece_percent": 58, "daylight_through_a_10_nm_film_percent": 27, "width_of_hyperbolic_range_eV": 0.0, "absorption_of_a_small_sphere_in_water_um2_per_um3": {"400 to 700 nm": 13, "700 to 1350 nm": 2.1}, "mean_interband_ε2_from_800_to_2500_nm": 5.1}, "ground_state": {"method": "r²SCAN", "program": "dft", "energy_above_hull_meV_per_atom": 22, "magnetic_order": "none"}, "notes_on_the_results": {"notes": ["The free electrons' plasma energy is 1.56 eV (1.6 along a, 1.7 along b and 1.3 along c). The plasmon is given for light polarised along b, where the crystal conducts best. That polarisation's ε₁ first rises through zero at 0.41 eV, but with an ε₂ of 5.4 that is too damped to count as a plasmon. The lowest zero that is sharp, or has little loss, is the plasmon at 13.50 eV.", "Up to 8 eV, the mean ε₂ of the transitions between bands has local peaks of 16 at 2.3 eV and 8.0 at 6.0 eV. For light polarised along b, the ε₂ of the transitions between bands is already over 1 at 0.3 eV, the lowest energy that is looked at, so no onset is given. A clear window, in which it stays under 1 just above the plasmon, is looked for only where the plasmon lies under 5 eV.", "The absorption of a small sphere of it in water has no strong, clear peak between 0.5 and 5 eV, but rises to 46 μm² per μm³ by 5 eV. The sphere's plasmon needs ε₁ near −3.5 and a small ε₂.", "From 7.06 eV to 8 eV, the highest that is looked at, ε₁ is negative for one polarisation and positive for another, and that is the widest of several such stretches. But to count as hyperbolic it has to be larger in size than ε₂ in both, and no such range is 0.05 eV wide. Within that stretch it comes nearest at 7.66 eV, where ε is 1.3 + 5.3i along a, −1.4 + 5.5i along b and −0.88 + 6.6i along c.", "The remaining notes are on the crystal's structure and ground state.", "The crystal lies 22 meV per atom above another structure of this formula, one from the Materials Project in space group P4_1."]}, "run_times": {"this_property": ["r²SCAN single point with independent-particle optics (4 atoms, 972 k-points, 56 bands, k·p interpolation between the k-points): 53 s on 4 vCPUs (AMD EPYC)."]}}